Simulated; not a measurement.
{"formula": "Ag2Hg7P8Br6", "space_group": "C2/m", "property": "orbital make-up of the electronic states", "method": {"name": "r²SCAN, with Löwdin's projections of the states", "program": "our DFT code", "known_error": "In our tests on 61 crystals, our DFT code and VASP agreed within 0.05 eV on a centre and 1 point on a share nine times in ten, but another choice of orbitals often changes a share by 10 to 60% of itself, and typically moves a centre by 0.1 eV, or by 0.3 for an early metal's d and 0.7 for a metal's p."}, "notes": ["Our DFT code projects the states on free atoms' orbitals, made orthogonal by Löwdin's method, and our own script averages over energy, so counts and shares are approximate.", "A shell's centre is the mean energy of the middle 80% of its filled states, over all its element's atoms, and its marks are the means around their 10% and 90% points. Its count includes its share of the bonds, so a formally empty shell has one too.", "Energies are from the valence-band top, and states are counted down to −12 eV, or −17 for Hg 5d, P 3p and Br 4p. A shell may have gaps between its marks, so its centre is a mean and needn't be a level. Weight in a distant band can pull a mark far out, and the centre too.", "The shares of the highest filled and the lowest empty state are means over any states that are degenerate with them. Those within 0.3 eV can differ, since a flatter band nearby can outweigh that state.", "These states are calculated without spin–orbit coupling, which would split Br 4p and Hg 5d.", "The remaining notes are on the crystal's structure and ground state.", "r²SCAN puts Cu's and Ag's filled d levels too high, so such a compound's gap is typically 0.6 to 1.1 eV too narrow, and can close."], "caution": "Some of these results are doubtful; see the notes after them.", "values": {"filled_shells": {"Ag 4d": {"electrons_per_atom": 9.9, "centre_eV": -3.19, "lower_mark_eV": -4.2, "upper_mark_eV": -1.6}, "Hg 5d": {"electrons_per_atom": 9.9, "centre_eV": -6.97, "lower_mark_eV": -7.9, "upper_mark_eV": -6.1}, "P 3p": {"electrons_per_atom": 3.6, "centre_eV": null, "lower_mark_eV": null, "upper_mark_eV": -1.3}, "Br 4p": {"electrons_per_atom": 5.7, "centre_eV": -2.16, "lower_mark_eV": -4.2, "upper_mark_eV": -1.1}}, "shares_within_0.3_eV_of_the_valence_band_top_percent": {"P 3p": 40, "Br 4p": 24, "Ag 4d": 19, "Hg 5d": 1, "the rest": 16}, "shares_within_0.3_eV_of_the_conduction_band_bottom_percent": {"P 3p": 29, "Br 4p": 9, "Hg 5d": 1, "Ag 4d": 1, "the rest": 60}, "shares_of_the_highest_filled_state_percent": {"P 3p": 45, "Br 4p": 23, "Ag 4d": 18, "Hg 5d": 1, "the rest": 14}, "shares_of_the_lowest_empty_state_percent": {"P 3p": 29, "Br 4p": 8, "Ag 4d": 2, "Hg 5d": 1, "the rest": 61}}, "structure": {"cell": {"a": 12.947, "b": 11.004, "c": 8.174, "beta": 101.17}, "sites": [["Ag", "4e", 0.25, 0.25, 0], ["Hg", "2c", 0, 0, 0.5], ["Hg", "4i", 0.2724, 0, 0.3701], ["Hg", "8j", 0.0511, 0.3186, 0.2637], ["P", "4i", 0.0862, 0, 0.2463], ["P", "4i", 0.4367, 0, 0.568], ["P", "8j", 0.0808, 0.1569, 0.0764], ["Br", "4i", 0.3549, 0, 0.0423], ["Br", "8j", 0.1575, 0.2057, 0.6481]], "relaxed_in": "r²SCAN", "starting_structure": "a measured one from the Crystallography Open Database"}, "ground_state": {"method": "r²SCAN", "program": "our DFT code", "energy_above_hull_meV_per_atom": 0, "magnetic_order": "none"}, "notes_on_the_results": {"notes": ["Part of P 3p lies far down, among the s bands, which pull its lower mark down to −9.2 eV, and can pull its centre too, which comes out at −4.19 eV, so neither is given as a value.", "The rest of the states lies in shells that aren't named, such as most elements' outer s, or in no orbital, as between the atoms. At the conduction-band bottom it is so large that the named shells are a poor description. Most metals' empty p shells aren't projected on, so their neighbours' counts and shares take in part of that weight."]}, "run_times": {"this_property": ["Our DFT code, r²SCAN single point with density of states (23 atoms, 3×3×3 k-mesh, 7×7×7 k-mesh for the density of states): 55 s on 16 vCPUs (AMD EPYC)."]}}